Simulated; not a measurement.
{"formula": "BaNiRuO6", "space_group": "C2", "property": "magnetic ordering temperature, exchange couplings and magnons", "method": {"name": "r²SCAN linear response, with a classical Monte Carlo", "program": "The DFT code and UppASD 6.0.2", "known_error": "On insulators it came within a fifth of the measured ordering temperature for 10 of 16 in our first test, but within a quarter for only 3 of 11 in a second, where it gave 0.5 to 5 times the measured one."}, "notes": ["The spins are turned slightly, with all the electrons free to relax, and the energy is mapped on E = −Σ J e·e over pairs of unit vectors, so a positive J favours parallel spins.", "The response is on a k-mesh of 135 points, with 192 empty bands and a smearing of 0.05 eV.", "Moments on 4d and 5d elements, here Ru, often shrink when they're turned far, which this model leaves out. Of the insulators on which we first tested this response against measurement, only one had such spins.", "The response leaves out the U with which the crystal was relaxed.", "The Curie–Weiss temperature is much rougher than an ordering temperature, and can have the wrong sign where couplings compete.", "A coupling's neighbours are the number of such pairs that an atom of its first site has, on average.", "For Cr, Mn, Fe and Ni, r²SCAN's couplings are about 1.1 to 1.7 times too strong (judging by Alaei et al., arXiv:2504.15764). Classical spins order too low, which partly hides that in the temperature.", "An element's sites are numbered as they come in the structure.", "The remaining notes are on the crystal's structure and ground state.", "r²SCAN+U can choose the wrong magnetic order, or give one to a crystal that really has none."], "caution": "Some of these results are doubtful; see the notes after them.", "values": {"neel_temperature_K": 99, "mean_field_temperature_K": 212, "curie_weiss_temperature_K": -130, "model_keeps_the_order": true, "magnon_bandwidth_meV": 161, "fastest_magnon_speed_km_per_s": 38, "slowest_magnon_speed_km_per_s": 14, "mean_spins_with_what_they_induce_μB": {"Ni": 0.89, "Ru": 0.75}, "chief_couplings": [{"pair": "Ni–Ru", "distance_Å": 2.94, "neighbours": 2, "spins": "opposed", "J_meV": -21.0}, {"pair": "Ni–Ru", "distance_Å": 3.0, "neighbours": 1, "spins": "parallel", "J_meV": 9.8}, {"pair": "Ni–Ni", "distance_Å": 5.06, "neighbours": 2, "spins": "parallel", "J_meV": -1.0}, {"pair": "Ni–Ni", "distance_Å": 5.16, "neighbours": 4, "spins": "opposed", "J_meV": -1.3}, {"pair": "Ru–Ru", "distance_Å": 5.59, "neighbours": 2, "spins": "opposed", "J_meV": -0.8}]}, "structure": {"cell": {"a": 5.057, "b": 9.005, "c": 5.593, "beta": 91.35}, "sites": [["Ba", "2a", 0, 0, 0], ["Ni", "2b", 0, 0.3343, 0.5], ["Ru", "2b", 0, 0.6676, 0.5], ["O", "4c", 0.099, 0.5127, 0.3059], ["O", "4c", 0.201, 0.8077, 0.3139], ["O", "4c", 0.2096, 0.207, 0.3013]], "relaxed_in": "r²SCAN+U (U = 2.4 eV on Ni)", "starting_structure": "a calculated one from the Alexandria database"}, "ground_state": {"method": "r²SCAN+U", "program": "dft", "energy_above_hull_meV_per_atom": 85, "magnetic_order": "antiferromagnetic"}, "notes_on_the_results": {"notes": ["In this calculation it is an insulator. That is judged on a k-mesh, between whose points so narrow a gap may close. The moment on O1 (0.10 μB) counts as induced, and not as a spin.", "All of one atom's couplings add up to: Ni +54.7, Ru +55.2 meV. In such a sum each counts as positive where it favours this order. The model fades them out between 7 and 14 Å, and each sum is of the faded ones, though the chief couplings are given whole. In the model, parallel spins lie 44 meV per spin above this order, with the structure held.", "In the model this order is stable against every small turn, so no spiral, canting or other order lies lower.", "The magnons are from linear spin-wave theory without anisotropy. The highest magnons lie above this calculation's gap of about 0.16 eV, though the theory assumes that they lie far below the electrons' own excitations. So their bandwidth may be far too high.", "With the same couplings, quantum spins that all had one S would have mean-field and Curie–Weiss temperatures (S + 1)/S times as large as these classical ones. But the model's moments differ in size, and if the real spins do too, no such factor holds.", "The remaining notes are on the crystal's structure and ground state.", "The crystal has moments on Ru, which has no U, and in our tests on such compounds the gap in r²SCAN+U was typically a third of HSE06's.", "The ground state leaves out spin–orbit coupling, which is strong on Ru, and can change or remove the moments, and with them the order and any gap."]}, "run_times": {"this_property": ["r²SCAN single point (18 atoms, 72 k-points, spin-polarised, light settings): 25 s on 16 vCPUs (AMD EPYC).", "r²SCAN single point with exchange couplings (18 atoms, 135 k-points, spin-polarised): 14 min on 16 vCPUs (AMD EPYC).", "UppASD, classical Heisenberg Monte Carlo temperature scan with the model's ground state and spin waves (4 spins and 354 couplings per cell, supercells of some thousands of spins): 19 s on 16 vCPUs (AMD EPYC).", "Together these used 3.9 vCPU-hours."]}}